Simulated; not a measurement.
{"formula": "K3NaP2O6F2", "space_group": "P-3m1", "property": "refractive index and optical absorption", "method": {"name": "r²SCAN by independent particles, moved to HSE06's gap, without excitons, local fields, phonons or spin–orbit coupling", "program": "dft", "known_error": "In our tests on 54 crystals with direct gaps over 1.2 eV, it missed the refractive index measured below the gap by 3% on average, while Abbe numbers were about a quarter too high, and absorption near the edge was often only half the measured."}, "notes": ["The onsets share the error of HSE06's gap. In our tests on 19 crystals other than halides to which it gave over 6 eV, HSE06 missed the measured gap, mostly an edge of absorption, by 0.65 eV on average, and was usually too narrow.", "The remaining notes are on the crystal's structure and ground state.", "The gap in r²SCAN is typically 20 to 30% too narrow, by our tests."], "values": {"refractive_index_at_long_wavelengths": 1.5, "electronic_permittivity": 2.24, "refractive_index_at_589_nm": 1.51, "refractive_index_at_589_nm_by_polarisation": {"across c": 1.51, "along c": 1.49}, "birefringence_at_long_wavelengths": 0.022, "birefringence_at_589_nm": 0.023, "abbe_number": 85, "onset_of_direct_absorption_at_1_per_μm_eV": 7.64, "onset_above_band_gap_eV": 1.13, "onset_of_direct_absorption_at_10_per_μm_eV": 9.08, "direct_absorption_at_589_nm_per_μm": 0, "efficiency_of_an_ideal_solar_cell_0.5_μm_thick_by_direct_absorption_percent": 0.0}, "structure": {"cell": {"a": 5.73, "c": 7.349}, "sites": [["K", "1a", 0, 0, 0], ["K", "2d", "1/3", "2/3", 0.3317], ["Na", "1b", 0, 0, 0.5], ["P", "2d", "1/3", "2/3", 0.7554], ["O", "6i", 0.1857, 0.8143, 0.7063], ["F", "2d", "1/3", "2/3", 0.9772]], "relaxed_in": "r²SCAN", "starting_structure": "a measured one from the Crystallography Open Database"}, "ground_state": {"method": "r²SCAN", "program": "dft", "energy_above_hull_meV_per_atom": 0, "magnetic_order": "none"}, "notes_on_the_results": {"notes": ["Every transition is moved up by 1.07 eV, which makes the least direct gap 6.51 eV, as in HSE06. That is also its band gap.", "The transition across r²SCAN's least direct gap, at Γ, is forbidden or nearly so: its Kane energy 2|p|²/m is under 0.01 eV. The first transition at that point whose mean Kane energy is 1 eV or more lies 1.80 eV higher.", "Direct absorption that is under 1 per μm, but can still matter in a thick piece, begins at the least direct gap of 6.51 eV.", "Some polarisation reaches 1 per μm at 7.54 eV, and at 8.44 eV all of them do, a spread of 0.90 eV. By axis, it is first reached at 7.54 eV across c and 8.44 eV along c.", "Up to 14 eV, the mean ε₂, smoothed, has a peak of 3.3 at 11.1 eV."]}, "run_times": {"this_property": ["HSE06 single point with band energies (14 atoms, 36 k-points, bands at 1 k-point): 25 s on 16 vCPUs (AMD EPYC).", "r²SCAN single point with independent-particle optics, 2 runs (14 atoms, 100 k-points): 13 s (1 k-point for the optics, 28 empty bands) and 2.9 min (45 empty bands) on 4 vCPUs (AMD EPYC).", "Together these used 19 vCPU-minutes."]}}